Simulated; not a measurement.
{"formula": "Y4C2Te", "space_group": "R-3m", "property": "Bader charges", "method": {"name": "r²SCAN+rVV10, with Bader's analysis of the density", "program": "our DFT code", "known_error": "In our tests on over 100 crystals, our DFT code's and VASP's mean charges of an element differed by 0.01 e in the median, and by about 0.3 e at most, in perchlorates, where our DFT code's match a calculation with all the electrons."}, "notes": ["Sites are numbered by element in the order of the structure's list, and are given only where an element's atoms differ by 0.05 e or more.", "A Bader charge is not an oxidation state: in a salt it's usually smaller, and in an alloy it also counts how the atoms share the space.", "Our own script averages the atoms' charges, and gives any maximum of the density on a bond between two like atoms of a non-metal or metalloid to those atoms.", "Electrons between the atoms, as in an electride, count as an atom's unless the density has a maximum there.", "The values leave out spin–orbit coupling."], "caution": "The crystal's structure or ground state is in some doubt; see the notes after the results.", "structure": {"cell": {"a": 3.742, "c": 39.645}, "sites": [["Y", "6c", 0, 0, 0.1215], ["Y", "6c", 0, 0, 0.2785], ["C", "6c", 0, 0, 0.4228], ["Te", "3a", 0, 0, 0]], "relaxed_in": "r²SCAN+rVV10", "starting_structure": "a calculated one from the Alexandria database"}, "values": {"mean_charges_e": {"Y": 1.52, "C": -2.37, "Te": -1.33}, "charges_of_unlike_sites_e": {"Y1": 1.26, "Y2": 1.77}, "mean_basin_volumes_Å3": {"Y": 20.2, "C": 22.5, "Te": 34.4}}, "ground_state": {"method": "r²SCAN+rVV10", "program": "our DFT code", "energy_above_hull_meV_per_atom": 55, "magnetic_order": "ferromagnetic", "kind_of_order_is_decided_in_this_method": false}, "notes_on_the_results": {"notes": ["The remaining notes are on the crystal's structure and ground state.", "DFT often gives a metal weak moments that the real one lacks, so this one's may not be real."]}, "run_times": {"this_property": ["Our DFT code, r²SCAN+rVV10 single point with Bader charges (7 atoms, 675 k-points, spin-polarised): 19 s on 16 vCPUs (Intel Xeon)."]}}